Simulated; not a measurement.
{"formula": "MgSnVCl6", "space_group": "P-31c", "property": "Bader charges", "method": {"name": "r²SCAN+U (U = 1 eV on V), with Bader's analysis of the density", "program": "our DFT code", "known_error": "In our tests on over 100 crystals, our DFT code's and VASP's mean charges of an element differed by 0.01 e in the median, and by about 0.3 e at most, in perchlorates, where our DFT code's match a calculation with all the electrons."}, "notes": ["A Bader charge is not an oxidation state: in a salt it's usually smaller, and in an alloy it also counts how the atoms share the space.", "Our own script averages the atoms' charges, and gives any maximum of the density on a bond between two like atoms of a non-metal or metalloid to those atoms.", "The values leave out spin–orbit coupling.", "The remaining notes are on the crystal's structure and ground state.", "In our tests on five chlorides and bromides, the gap in r²SCAN with a U was up to 1.5 eV too narrow.", "With spin–orbit coupling a gap in r²SCAN+U is usually too narrow, so it needn't be nearer the real one than the gap without.", "r²SCAN+U can choose the wrong magnetic order, or give one to a crystal that really has none."], "values": {"mean_charges_e": {"Mg": 1.74, "Sn": 1.4, "V": 1.46, "Cl": -0.77}, "mean_basin_volumes_Å3": {"Mg": 5.5, "Sn": 22.8, "V": 11.4, "Cl": 30.2}}, "structure": {"cell": {"a": 6.456, "c": 12.286}, "sites": [["Mg", "2c", "1/3", "2/3", 0.25], ["Sn", "2b", 0, 0, 0], ["V", "2d", "2/3", "1/3", 0.25], ["Cl", "12i", 0.0007, 0.3616, 0.6353]], "relaxed_in": "r²SCAN+U (U = 1 eV on V)", "starting_structure": "a calculated one from the Alexandria database"}, "ground_state": {"method": "r²SCAN+U", "program": "our DFT code", "energy_above_hull_meV_per_atom": 32, "magnetic_order": "antiferromagnetic"}, "run_times": {"this_property": ["Our DFT code, r²SCAN+U single point with Bader charges (18 atoms, 108 k-points, spin-polarised): 34 s on 16 vCPUs (Intel Xeon)."]}}